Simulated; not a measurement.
{"formula": "HfS2", "space_group": "P-3m1", "property": "a dopant's or impurity's charge states, levels and formation energy", "of": {"defect": "interstitial Fe"}, "series": ["Guests between the atoms in HfS2 (P-3m1)", "Fe between the atoms in different crystals"], "results": {"r²SCAN+rVV10": {"method": {"name": "r²SCAN+rVV10 supercell at one k-point, searched from several starting structures in PBEsol, corrected for its size, and set against HSE06's band edges, with the energies of the states that are stable or nearly so from a larger supercell of 108 atoms at four k-points", "program": "VASP 6.6.1 for the supercells and the alignment of the band edges, and our DFT code for the host's permittivities, gap in HSE06 and competing phases, with our own scripts for the search, the relaxations and the size correction", "known_error": "As it's run here, against 10 measured levels of interstitials (all in Si or Ge), this method was 0.08 eV off on average, or 7% of the gap (18% at worst), where guessing mid-gap is 27% off. Any that it didn't find in the gap (2) count as at its edge. That passed our mark. The tests of the method as it's run here weren't blind: the calculation, and our rules for which values count, were refined after results on those cases had been seen, though nothing was fitted to them. Formation energies were checked only for 8 interstitial 3d metals in Si, and were 0.43 eV (16%) from measured ones on average, and mostly too low.", "formation_energies": "They are VASP's, all lowered by 0.04 eV, which is our DFT code's difference from it on single points at a charge of +2, each with its own elements. That is because VASP's PAW files here are lighter."}, "values": {"host_band_gap_in_HSE06_eV": 1.85, "stable_charges": [3, 2, 1, 0], "further_charges_may_be_stable": true, "transition_levels": [{"charges": "+3/+2", "above_valence_band_eV": 0.09, "below_conduction_band_eV": 1.76}, {"charges": "+2/+1", "above_valence_band_eV": 1.13, "below_conduction_band_eV": 0.73}, {"charges": "+1/0", "above_valence_band_eV": 1.38, "below_conduction_band_eV": 0.48}], "formation_energy_with_fermi_level_at_valence_band_top_eV": {"+3": -2.23, "+2": -2.14, "+1": -1.01, "0": 0.36}, "formation_energy_with_fermi_level_in_mid_gap_eV": -0.29, "growth_for_these_energies": {"favours_the_defect": "most", "chemical_potentials_from_elements_at_0_K_eV": {"Fe": 0.0}, "in_equilibrium_with": ["elemental Fe"]}, "unpaired_electrons": {"+3": 5, "+2": 4, "+1": 3, "0": 2}, "capture_of_a_carrier": {"check_of_the_relaxation_energy": {"method": "r²SCAN+rVV10 in VASP, on its own structures, corrected for each cell's size", "in_the_first_supercell_at_one_k_point_eV": 0.28, "in_108_atoms_with_four_k_points_eV": 0.22, "note": "If the defect's level is nearly degenerate, those four can hide a real Jahn–Teller distortion, and that cell's value may itself be too low."}, "charge_before": 1, "captures": "hole", "zero_phonon_line_eV": 1.13, "relaxation_energy_eV": 0.28, "mean_phonon_energy_meV": null, "huang_rhys_factor": null, "classical_barrier_to_nonradiative_capture_eV": null, "emission_peak_if_radiative_eV": 0.85, "emission_width_at_300_K_eV": 0.28}}, "bader_charges": {"method": "Bader's partition of r²SCAN+rVV10's density in our DFT code, on VASP's structures and spins, in units of e. They are usually much smaller than formal charges.", "by_the_cell's_charge": {"+3": {"guest": 1.37, "nearest_neighbours": [{"element": "S", "count": 6, "mean_charge": -1.12, "in_the_perfect_crystal": -1.12}]}, "+2": {"guest": 1.18, "nearest_neighbours": [{"element": "S", "count": 6, "mean_charge": -1.15, "in_the_perfect_crystal": -1.12}]}, "+1": {"guest": 0.95, "nearest_neighbours": [{"element": "Hf", "count": 2, "mean_charge": 2.21, "in_the_perfect_crystal": 2.25}, {"element": "S", "count": 6, "mean_charge": -1.17, "in_the_perfect_crystal": -1.12}]}, "0": {"guest": 0.68, "nearest_neighbours": [{"element": "S", "count": 4, "mean_charge": -1.18, "in_the_perfect_crystal": -1.12}]}}}, "second_code": {"method": "Our DFT code repeated the stable states in r²SCAN+rVV10 as single points on VASP's structures and spins, with its own PAW files and its own energies of the elements. It then searched each for a lower electronic state, with the spin free and the atoms held. The structures, the band edges, any change in a larger supercell and any hydrogen-like estimate are taken from the first calculation, so those aren't checked.", "levels_above_valence_band": {"(+3/+2)": {"VASP_eV": 0.09, "dft_eV": 0.1, "difference_as_percent_of_the_gap": 0.7}, "(+2/+1)": {"VASP_eV": 1.13, "dft_eV": 1.15, "difference_as_percent_of_the_gap": 1.3}, "(+1/0)": {"VASP_eV": 1.38, "dft_eV": 1.36, "difference_as_percent_of_the_gap": -0.9}}, "formation_energy_from_the_elements_in_mid_gap": {"VASP_eV": -0.24, "dft_eV": -0.29, "difference_as_percent": -18.0}, "search_by_charge": {"+3": "It found no state more than 0.05 eV lower.", "+2": "It found no state more than 0.05 eV lower.", "+1": "It found no state more than 0.05 eV lower.", "0": "It found no state more than 0.05 eV lower."}}}, "HSE06": {"method": {"name": "HSE06 supercell at one k-point, with the atoms relaxed from where r²SCAN+rVV10 left them after a search in PBEsol, and also from where the other hybrid did, and corrected for its size, with r²SCAN+rVV10's changes of energy in a larger supercell of 108 atoms at four k-points", "program": "Our DFT code, after the semilocal runs in VASP 6.6.1, with our own scripts for the search, the relaxations and the size correction", "known_error": "As it's run here, against 9 measured levels of interstitials (all in Si or Ge), this method was 0.13 eV off on average, or 12% of the gap (28% at worst), where guessing mid-gap is 26% off. Any that it didn't find in the gap (2) count as at its edge. That missed our pass mark, since it lacked over a fifth of the levels. It gave no value for 1 more. The tests of the method as it's run here weren't blind: the calculation, and our rules for which values count, were refined after results on those cases had been seen, though nothing was fitted to them."}, "values": {"host_band_gap_eV": 1.86, "stable_charges": [2, 1, 0], "further_charges_may_be_stable": true, "transition_levels": [{"charges": "+2/+1", "above_valence_band_eV": 1.47, "below_conduction_band_eV": 0.39}, {"charges": "+1/0", "above_valence_band_eV": 1.79, "below_conduction_band_eV": 0.07}], "capture_of_a_carrier": {"check_of_the_relaxation_energy": {"method": "r²SCAN+rVV10 in VASP, on its own structures, corrected for each cell's size", "in_the_first_supercell_at_one_k_point_eV": 0.28, "in_108_atoms_with_four_k_points_eV": 0.22, "note": "If the defect's level is nearly degenerate, those four can hide a real Jahn–Teller distortion, and that cell's value may itself be too low."}, "charge_before": 1, "captures": "hole", "zero_phonon_line_eV": 1.47, "relaxation_energy_eV": 0.33, "mean_phonon_energy_meV": 30, "huang_rhys_factor": 11.1, "classical_barrier_to_nonradiative_capture_eV": 0.98, "emission_peak_if_radiative_eV": 1.14, "emission_width_at_300_K_eV": 0.32}}}, "DD-RSH-CAM": {"method": {"name": "DD-RSH-CAM supercell at one k-point, with the atoms relaxed from where r²SCAN+rVV10 left them after a search in PBEsol, and also from where the other hybrid did, and corrected for its size, with r²SCAN+rVV10's changes of energy in a larger supercell of 108 atoms at four k-points", "program": "Our DFT code, after the semilocal runs in VASP 6.6.1, with our own scripts for the search, the relaxations and the size correction", "known_error": "As it's run here, against 9 measured levels of interstitials (all in Si or Ge), this method was 0.23 eV off on average, or 20% of the gap (54% at worst), and mostly too high, where guessing mid-gap is 26% off. Any that it didn't find in the gap (2) count as at its edge. That missed our pass mark, since it lacked over a fifth of the levels. It gave no value for 1 more. The tests of the method as it's run here weren't blind: the calculation, and our rules for which values count, were refined after results on those cases had been seen, though nothing was fitted to them."}, "values": {"stable_charges": null, "transition_levels": null}}}, "agreement": "The functionals r²SCAN+rVV10 and HSE06 agree that this defect can turn positive (a donor level), but not on its charges: in r²SCAN+rVV10 it is stable at a charge of +3, +2, +1 and 0; in HSE06 at +2, +1 and 0. A level counts here however deep it is, and needn't dope the crystal. Further charges may be stable in each. The defect has no settled list of charges in DD-RSH-CAM. Of the levels that can be compared, (+1/0) differs most: r²SCAN+rVV10 and HSE06 put it 75% and 96% of the way up their gaps, and differ by 21% of the gap. Levels that aren't settled in DD-RSH-CAM are left out of this comparison, and may differ more. These results aren't independent: the hybrids start from r²SCAN+rVV10's structures and spins, or from each other's, and try no other charge, and r²SCAN+rVV10 takes HSE06's band edges.", "formation_energy_from_the_elements_in_mid_gap": {"about": "The guest comes from its element at 0 K, and any atom that it replaces returns to its own, so no compound limits their chemical potentials. The Fermi level is in the middle of HSE06's gap, and each method has its own lowest charge there. The elements have r²SCAN's structures and magnetic orders in each method, but for weak moments and moves worth under 0.05 eV, and any change that r²SCAN found in a larger supercell is added in each. Unless it's noted otherwise, the r²SCAN and rev-vdW-DF2 values are VASP's, shifted by our DFT code's difference from it on single points in r²SCAN. The HSE06 value comes from the same code and supercells as its levels, with no dispersion forces. The rev-vdW-DF2 value comes from single points in VASP on r²SCAN's structures and spins, at each charge within 0.5 eV of the lowest in r²SCAN. HSE06's and rev-vdW-DF2's formation energies haven't been checked against measurements. HSE06's value rests on elemental Fe, and a hybrid is poorly suited to a magnetic metal.", "r²SCAN+rVV10": {"program": "VASP, shifted towards our DFT code", "charge": 2, "energy_eV": -0.29}, "HSE06": {"program": "our DFT code", "charge": 2, "energy_eV": -1.07, "by_charge_with_fermi_level_at_valence_band_top_eV": {"+2": -2.94, "+1": -1.46, "0": 0.33}}, "rev-vdW-DF2": {"program": "VASP, shifted towards our DFT code", "charge": 2, "energy_eV": 0.11}, "agreement": {"on_the_sign": "they disagree", "spread_eV": 1.18, "spread_as_percent_of_the_mean_size": 241}}, "explaining_quantities": {"about": "These are for the first supercell, and the charges that came out stable, except those whose energy is only an estimate. Each functional relaxes from the last one's structure, and stops once it's predicted to gain under 8 meV more (16 in r²SCAN, after its first step), so distances may be a few hundredths of an Å off its own minimum, or still the last one's. One k-point can split bonds that should be equal, by as much as 6% for a soft centre in a narrow gap, and so a splitting of that size doesn't show a real distortion. A guest's move off its site may be false too. Orbitals are Kohn–Sham ones at the supercell's one k-point, which misses the band edges, and count from that functional's own valence-band top with no correction for the cell's charge, so they aren't transition levels. The nearest atoms needn't all be bonded.", "host_band_edges_on_r²SCAN+rVV10's_structure_with_the_mean_potentials_aligned": {"r²SCAN+rVV10": {"valence_band_top_eV": 0.0, "conduction_band_bottom_eV": 1.35}, "HSE06": {"valence_band_top_eV": -0.3, "conduction_band_bottom_eV": 1.55}}, "host_static_permittivity_in_r²SCAN_principal_values": [5.4, 35.5, 35.5], "r²SCAN+rVV10": {"moments_and_shares": "within VASP's atomic spheres", "by_charge": {"+3": {"nearest_atoms_Å": {"S": [2.47, 2.47, 2.48, 2.48, 2.48, 2.48]}, "largest_move_of_a_host_atom_Å": 0.26, "the_cell's_moment_μB": 5, "moment_on_the_guest_μB": 3.77, "highest_filled_orbital": {"eV": -0.28, "percent_on_the_guest": 2}, "lowest_empty_orbital": {"eV": 0.26, "percent_on_the_guest": 74}}, "+2": {"nearest_atoms_Å": {"S": [2.51, 2.51, 2.52, 2.52, 2.52, 2.52], "Hf": [3.09, 3.09]}, "largest_move_of_a_host_atom_Å": 0.15, "the_cell's_moment_μB": 4, "moment_on_the_guest_μB": 3.5, "highest_filled_orbital": {"eV": 0.12, "percent_on_the_guest": 68}, "lowest_empty_orbital": {"eV": 1.01, "percent_on_the_guest": 80}}, "+1": {"nearest_atoms_Å": {"S": [2.52, 2.52, 2.53, 2.54, 2.54, 2.54], "Hf": [3.02, 3.02]}, "largest_move_of_a_host_atom_Å": 0.08, "the_cell's_moment_μB": 3, "moment_on_the_guest_μB": 3.08, "highest_filled_orbital": {"eV": 1.08, "percent_on_the_guest": 78}, "lowest_empty_orbital": {"eV": 1.53, "percent_on_the_guest": 3}}, "0": {"nearest_atoms_Å": {"S": [2.24, 2.25, 2.26, 2.32]}, "largest_move_of_a_host_atom_Å": 0.09, "the_cell's_moment_μB": 2, "moment_on_the_guest_μB": 2.54, "highest_filled_orbital": {"eV": 0.9, "percent_on_the_guest": 45}, "lowest_empty_orbital": {"eV": 1.47, "percent_on_the_guest": 2}}}}, "HSE06": {"moments_and_shares": "Hirshfeld's and Voronoi's, in our DFT code", "by_charge": {"+2": {"nearest_atoms_Å": {"S": [2.52, 2.52, 2.53, 2.53, 2.53, 2.53], "Hf": [3.13, 3.13]}, "largest_move_of_a_host_atom_Å": 0.19, "the_cell's_moment_μB": 4, "moment_on_the_guest_μB": 3.59, "highest_filled_orbital": {"eV": -0.26, "percent_on_the_guest": 6}, "lowest_empty_orbital": {"eV": 2.01, "percent_on_the_guest": 8}}, "+1": {"nearest_atoms_Å": {"S": [2.52, 2.52, 2.54, 2.54, 2.56, 2.56], "Hf": [3.02, 3.02]}, "largest_move_of_a_host_atom_Å": 0.09, "the_cell's_moment_μB": 3, "moment_on_the_guest_μB": 3.1, "highest_filled_orbital": {"eV": 1.06, "percent_on_the_guest": 45}, "lowest_empty_orbital": {"eV": 2.04, "percent_on_the_guest": 1}}, "0": {"nearest_atoms_Å": {"S": [2.27, 2.28, 2.29, 2.35]}, "largest_move_of_a_host_atom_Å": 0.1, "the_cell's_moment_μB": 2, "moment_on_the_guest_μB": 2.82, "highest_filled_orbital": {"eV": 1.3, "percent_on_the_guest": 20}, "lowest_empty_orbital": {"eV": 1.97, "percent_on_the_guest": 1}}}}, "DD-RSH-CAM": {"moments_and_shares": "Hirshfeld's and Voronoi's, in our DFT code", "by_charge": {"+3": {"is_settled": false, "nearest_atoms_Å": {"S": [2.47, 2.47, 2.48, 2.48, 2.48, 2.48]}, "largest_move_of_a_host_atom_Å": 0.32, "the_cell's_moment_μB": 5, "moment_on_the_guest_μB": 4.25, "highest_filled_orbital": {"eV": -0.32, "percent_on_the_guest": 0}, "lowest_empty_orbital": {"eV": 1.86, "percent_on_the_guest": 38}}, "+2": {"is_settled": false, "nearest_atoms_Å": {"S": [2.54, 2.54, 2.55, 2.55, 2.55, 2.55]}, "largest_move_of_a_host_atom_Å": 0.24, "the_cell's_moment_μB": 4, "moment_on_the_guest_μB": 3.74, "highest_filled_orbital": {"eV": -0.29, "percent_on_the_guest": 1}, "lowest_empty_orbital": {"eV": 2.26, "percent_on_the_guest": 1}}, "+1": {"is_settled": false, "nearest_atoms_Å": {"S": [2.52, 2.52, 2.54, 2.54, 2.56, 2.56]}, "largest_move_of_a_host_atom_Å": 0.26, "the_cell's_moment_μB": 3, "moment_on_the_guest_μB": 3.65, "highest_filled_orbital": {"eV": 1.7, "percent_on_the_guest": 5}, "lowest_empty_orbital": {"eV": 2.18, "percent_on_the_guest": 1}}}}}, "structure": {"host": {"relaxed_in": "r²SCAN+rVV10", "relaxed_by": "our DFT code", "cell": {"a": 3.63, "c": 5.88}, "sites": [["Hf", "1a", 0, 0, 0], ["S", "2d", "1/3", "2/3", 0.2446]], "starting_structure": "a calculated one from the Materials Project"}, "defect_in_r²SCAN+rVV10": {"supercell_vectors_Å": [[10.891, 0.0, 0.0], [5.446, 9.432, 0.0], [0.0, 0.0, 11.76]], "the_16_nearest_atoms_from_the_guest_by_charge_Å": {"+3": [["S", 1.71, -0.98, -1.48], ["S", -1.71, 0.98, 1.48], ["S", -1.74, -0.98, -1.47], ["S", 1.74, 0.98, 1.47], ["S", 0.01, -2.0, 1.47], ["S", -0.01, 2.01, -1.47], ["Hf", 0.0, 0.02, -3.2], ["Hf", 0.01, -0.02, 3.2], ["S", 0.01, 4.15, 1.43], ["S", -0.01, -4.15, -1.43], ["S", -3.6, -2.1, 1.43], ["S", 3.6, 2.1, -1.43], ["S", -3.62, 2.1, -1.43], ["S", 3.63, -2.1, 1.43], ["Hf", -1.79, 3.17, 2.91], ["Hf", 1.8, -3.17, -2.91]], "+2": [["S", -1.76, -1.01, -1.48], ["S", 1.76, 1.02, 1.48], ["S", 1.78, -1.01, -1.48], ["S", -1.78, 1.01, 1.48], ["S", -0.01, -2.05, 1.48], ["S", 0.01, 2.05, -1.48], ["Hf", -0.01, -0.01, 3.09], ["Hf", 0.01, 0.01, -3.09], ["S", 0.01, -4.16, -1.46], ["S", -0.01, 4.16, 1.46], ["S", 3.6, -2.09, 1.46], ["S", -3.6, 2.09, -1.47], ["S", 3.63, 2.1, -1.46], ["S", -3.63, -2.09, 1.46], ["Hf", 1.8, 3.16, 2.93], ["Hf", -1.8, -3.15, -2.93]], "+1": [["S", -1.78, -1.02, -1.47], ["S", 1.78, 1.02, 1.47], ["S", 1.8, -1.01, -1.47], ["S", -1.8, 1.01, 1.47], ["S", 0.02, 2.08, -1.47], ["S", -0.02, -2.08, 1.47], ["Hf", 0.01, 0.02, -3.02], ["Hf", -0.01, -0.02, 3.02], ["S", 0.01, -4.17, -1.47], ["S", -0.01, 4.17, 1.47], ["S", 3.61, -2.1, 1.47], ["S", -3.61, 2.1, -1.47], ["S", -3.63, -2.1, 1.47], ["S", 3.63, 2.1, -1.47], ["Hf", 1.8, 3.15, 2.92], ["Hf", -1.8, -3.15, -2.92]], "0": [["S", 1.86, 1.07, -0.64], ["S", -1.87, 1.08, -0.63], ["S", 0.01, -2.17, -0.62], ["S", 0.0, -0.02, 2.32], ["Hf", -1.78, -1.03, -2.07], ["Hf", 1.79, -1.04, -2.09], ["Hf", 0.0, 2.06, -2.1], ["S", 0.0, -0.01, -3.58], ["S", 0.0, 4.17, -0.67], ["S", 3.62, -2.1, -0.67], ["S", -3.62, -2.1, -0.66], ["S", 1.81, 3.12, 2.32], ["S", -1.8, 3.13, 2.32], ["S", -3.62, -0.02, 2.32], ["S", 3.62, -0.01, 2.32], ["S", -1.81, -3.15, 2.32]]}}}, "notes": {"on all the methods": ["Charges from +4 to 0 were calculated, in a supercell of 54 atoms whose images lie 10.9 Å apart. There, at one mean-value k-point, away from Γ, VASP relaxed 81 defect structures with PBEsol, and then, with r²SCAN+rVV10, the best at each charge that the defect held. A relaxation stops, often at its first step in the second functional, once it is predicted to gain under 4 meV more in the first or 8 meV in the second (16 after its first step), and that gain is counted. One that runs out of steps may have up to 50 meV left. The size correction (after Kumagai and Oba) uses a static permittivity of 5 to 36 by axis. Of the structures in PBEsol, 48 began from random places, at charges of +3, +2, +1 and 0. Where PBEsol left other forms near the best there, the lowest few were relaxed in r²SCAN+rVV10 too. Last, four in PBEsol began from the best structure of a nearby charge. That stage found no clearly lower state that is counted. Since the first supercell's size can decide between close structures, two more of them, at a charge of +3, were relaxed in r²SCAN+rVV10 in a larger one too. No clearly lower state came of that.", "Only its likeliest places and some random ones were calculated, so a lower one may have been missed.", "A guest that takes a host atom's site, and leaves that atom between the others, can count as this defect too, but the search often misses such forms. The values aren't compared with those of the two as separate defects, which may cost less.", "Every value leaves out spin–orbit coupling, which in r²SCAN+rVV10 hardly changes the host's gap.", "The host was relaxed with its symmetry kept. On a coarser k-mesh that both codes took, VASP's gap with the supercell's PAW files differs from our DFT code's in HSE06 by −0.019 eV (−1.0%), and in DD-RSH-CAM by −0.070 eV (−3.4%). The conduction-band bottom is set by our DFT code's gap, so depths below it from VASP's cells would change by as much against VASP's own.", "DD-RSH-CAM's share of exact exchange comes from the electronic permittivity in r²SCAN, and wasn't made self-consistent. Fitted to the screening in the random-phase approximation on r²SCAN's bands, its inverse range is 1.31 Å⁻¹.", "The search can still miss a lower structure. In 91 settled defects of a random sample, twelve further random starting structures at each charge that they held lowered the least energy at some Fermi level by over 0.1 eV in 11, in r²SCAN's first supercell. The median of those falls was 0.4 eV (17% of the gap), and the largest 1.9 eV. Counting unstable charges too, 27 of 424 states fell by over 0.1 eV. This record's values include no such further random structures.", "To scale any error here, 0.1 eV is 5.4% of this crystal's gap in HSE06. The tests and other runs of ours that the methods' notes cite mostly used earlier builds of the programs."], "on r²SCAN+rVV10": ["Aligned by the mean electrostatic potential, HSE06's valence-band top lies 0.30 eV below r²SCAN+rVV10's, and its conduction-band bottom 0.20 eV above r²SCAN+rVV10's, whose gap is 1.35 eV with the supercell's settings. Unless it is said below, a deep level stays put while those edges move, so its depth changes by that edge's shift.", "With r²SCAN+rVV10, VASP also relaxed the states that are stable or nearly so in a larger supercell, of 108 atoms whose images lie 13.9 Å apart, and corrected them likewise. That changed their energies by +0.72 eV at +3, +0.33 eV at +2, +0.13 eV at +1 and −0.02 eV at 0. In that cell they and the perfect crystal were last relaxed with four k-points in place of one, which by itself changed their energies by up to 0.01 eV. The results include those changes, while the structures and the relaxation that follows a capture are the first cell's. Any other charge takes the change of the nearest one that was repeated. Counting from the valence-band top, the first cell alone gave (+3/+2) at 0.48 eV; (+2/+1) at 1.33 eV; (+1/0) at 1.53 eV. A still larger cell might move (+3/+2), (+2/+1), (+1/0) and the formation energy by up to as much again, either way.", "At a charge of +2, with four unpaired electrons and 90% of the atoms' spin on one Fe, it has 6 S at 2.52 Å. At a charge of +1, with three unpaired electrons and 91% of the atoms' spin on one Fe, it has 6 S at 2.53 Å and 2 Hf at 3.02 Å. At a charge of +3, with five unpaired electrons and 82% of the atoms' spin on one Fe, it has 6 S at 2.48 Å. At a charge of 0, with two unpaired electrons and 82% of the atoms' spin on one Fe, it has 4 S at 2.24 to 2.32 Å.", "At a charge of +1 the defect can capture a hole from the valence-band top, which frees 1.13 eV. The atoms then move, by 1.7 amu^½ Å in mass-weighted distance, and give 0.28 eV to phonons, so the emission peaks at 0.85 eV. Of that relaxation, 0.21 eV is the correction for the cell's size, mostly for the ions' polarisation beyond it. The motion and its forces are only those within the cell. They relax too little within the cell for the phonons' energy to be told from noise, but by a classical estimate the band is 0.28 eV wide at half its height at 300 K. As it came, that energy is 31 meV, for a Huang–Rhys factor of 8.9, which is only for information. The two states' parabolas cross 0.65 eV up, which is the classical barrier to capture without light. Any error in HSE06's gap passes into these energies. This isn't the light of a transition within Fe's own d or f shells, which wasn't calculated. With so little relaxation the barrier can't be told from noise either. In our tests of an earlier version of this method in GaN, emission peaks were 0.15 to 0.9 eV too low, or 4 to 26% of its gap.", "Where Fe has a partly filled d or f shell, its levels are less sure, since r²SCAN misplaces such a shell. No run was made at a negative charge, since the search stops where PBEsol shows no level of the defect's own for more electrons, so such a state isn't ruled out. That near the valence-band top, and at so high a charge, (+3/+2) may not lie in the gap at all, given the error of the correction for the cell's size.", "With the Fermi level less than 1.07 eV above the valence-band top its energy is below zero, so it would form until it had pushed the Fermi level back.", "The level (+3/+2) lies inside r²SCAN's own valence band, and would leave the gap if it moved with that edge to HSE06's.", "The chemical potentials rest on energies at 0 K in r²SCAN+rVV10, by our DFT code, of the elements, the host and any competing phases, each relaxed within its symmetry and searched for lower magnetic states in small cells. Those phases were picked from lists of known and predicted crystals by earlier calculations and learned potentials' estimates, so one may have been missed. Unmeasured cells that seem to be only the host with a little of the guest weren't counted.", "Only the nearest neighbours are listed, so longer bonds may be left out."], "on HSE06": ["Our DFT code then relaxed the perfect cell and five of the defect's structures in HSE06, on the same lattice but without dispersion forces. The perfect cell's atoms moved by up to 0.01 Å, which gained 0.01 eV, and the defect's structures were given the same moves beforehand. The valence-band top and the gap of 1.86 eV are HSE06's by our DFT code for the crystal's own cell, whose atoms were relaxed likewise, but on a k-mesh and with its symmetry kept. That widened the gap by 0.01 eV.", "At each structure's end our DFT code searched for a lower electronic state, with the net spin free. The atoms were held in that search, so it can miss a state that is lower only once they have moved. For the states that count it found none more than 0.03 eV lower.", "At a charge of 0 the defect was also relaxed from the structure and spin that it has in DD-RSH-CAM, which gave no clearly lower state that it holds tightly.", "With r²SCAN+rVV10, VASP also relaxed the states that are stable or nearly so in a larger supercell, of 108 atoms whose images lie 13.9 Å apart, and corrected them likewise. That changed their energies by +0.72 eV at +3, +0.33 eV at +2, +0.13 eV at +1 and −0.02 eV at 0. In that cell they and the perfect crystal were last relaxed with four k-points in place of one, which by itself changed their energies by up to 0.01 eV. HSE06 wasn't run in that cell, and its energies at those charges are given the same changes. A still larger cell might move a level by up to as much again, either way. Any other charge takes the change of the nearest one that was repeated.", "As the Fermi level rises through the gap, the defect's charge goes from +2 to +1, then 0. (+2/+1) lies 1.47 eV above the valence-band top and 0.39 eV below the conduction-band bottom. (+1/0) lies 1.79 eV above the valence-band top and 0.07 eV below the conduction-band bottom. No negative state was found to be stable in the gap.", "Counting from the valence-band top, the study from r²SCAN+rVV10's energies, in HSE06's gap of 1.85 eV on r²SCAN's structure, has (+3/+2) at 0.09 eV; (+2/+1) at 1.13 eV; (+1/0) at 1.38 eV.", "At a charge of +2, with four unpaired electrons and 90% of the atoms' spin on one Fe, it has 6 S at 2.53 Å. At a charge of +1, with three unpaired electrons and 89% of the atoms' spin on one Fe, it has 6 S at 2.52 to 2.56 Å and 2 Hf at 3.02 Å. At a charge of 0, with two unpaired electrons and 74% of the atoms' spin on one Fe, it has 4 S at 2.27 to 2.35 Å.", "The defect's own relaxation in HSE06 gained 0.03 eV at +3, 0.04 eV at +2, 0.01 eV at +1 and 0.05 eV at 0.", "At a charge of +1 the defect can capture a hole from the valence-band top, which frees 1.47 eV. The atoms then move, by 2.3 amu^½ Å in mass-weighted distance, and give 0.33 eV to phonons, so the emission peaks at 1.14 eV. Of that relaxation, 0.21 eV is the correction for the cell's size, mostly for the ions' polarisation beyond it. The motion and its forces are only those within the cell. By the forces that set off that motion, the phonons' mean energy is 30 meV, and so the Huang–Rhys factor is 11. That makes the band 0.23 eV wide at half its height in the cold, and 0.32 eV at 300 K. The two states' parabolas cross 0.98 eV up, which is the classical barrier to capture without light. Any error in HSE06's gap passes into these energies. Stiff modes rule the phonons' mean energy, so the Huang–Rhys factor is a lower bound. This isn't the light of a transition within Fe's own d or f shells, which wasn't calculated. This hybrid's light, as it's calculated here, wasn't checked against measurement.", "Where Fe has a partly filled d or f shell, its levels are less sure, since its starting structures and spins come from semilocal functionals, and a hybrid too can misplace such a shell. No run was made at a negative charge, since the search stops where PBEsol shows no level of the defect's own for more electrons, so such a state isn't ruled out.", "Only the nearest neighbours are listed, so longer bonds may be left out."], "on DD-RSH-CAM": ["Our DFT code then relaxed the perfect cell and six of the defect's structures in DD-RSH-CAM, on the same lattice but without dispersion forces. The perfect cell's atoms moved by up to 0.01 Å, which gained 0.02 eV, and the defect's structures were given the same moves beforehand. The valence-band top and the gap of 2.07 eV are DD-RSH-CAM's by our DFT code for the crystal's own cell, whose atoms were relaxed likewise, but on a k-mesh and with its symmetry kept. That hardly changed the gap. DD-RSH-CAM's share of exact exchange falls from 100% at short range to 13% at long range, which is the inverse of the crystal's electronic permittivity, and is half way between at 0.4 Å. Where a band edge is made of d levels whose shell isn't full, DD-RSH-CAM's gap can be far too wide: by 1 to 3 eV in the monoxides from MnO to NiO (Liu et al., 2020, J. Phys.: Condens. Matter 32, 015502). In our tests it is 0.7 eV too wide in TiO₂, whose shell is empty, and in LiCoO₂, whose cobalt has no moment, it is 6.5 eV where HSE06 gives 4.2.", "At each structure's end our DFT code searched for a lower electronic state, with the net spin free. The atoms were held in that search, so it can miss a state that is lower only once they have moved. For the states that count it found none more than 0.03 eV lower.", "At a charge of +1 the defect was also relaxed from the structure and spin that it has in HSE06, which gave no clearly lower state that it holds tightly. At a charge of 0 the defect was also relaxed from the structure and spin that it has in HSE06, which gave no clearly lower state that it holds tightly.", "With r²SCAN+rVV10, VASP also relaxed the states that are stable or nearly so in a larger supercell, of 108 atoms whose images lie 13.9 Å apart, and corrected them likewise. That changed their energies by +0.72 eV at +3, +0.33 eV at +2, +0.13 eV at +1 and −0.02 eV at 0. In that cell they and the perfect crystal were last relaxed with four k-points in place of one, which by itself changed their energies by up to 0.01 eV. DD-RSH-CAM wasn't run in that cell, and its energies at those charges are given the same changes. A still larger cell might move a level by up to as much again, either way. Any other charge takes the change of the nearest one that was repeated.", "Its levels in DD-RSH-CAM aren't settled, since at a charge of +1 a carrier has a wide orbital, which in so small a cell gains up to 0.2 eV too much by exchange with itself.", "Counting from the valence-band top, the study from r²SCAN+rVV10's energies, in HSE06's gap of 1.9 eV, has (+3/+2) at 0.09 eV; (+2/+1) at 1.13 eV; (+1/0) at 1.38 eV. That puts (+3/+2) 1.76 eV, (+2/+1) 0.73 eV and (+1/0) 0.48 eV below HSE06's conduction-band bottom.", "These further numbers aren't settled. By DD-RSH-CAM's own states, at +3, +2, +1 and 0, (+3/+2) lies 0.03 eV above the valence-band top, and (+2/+1) lies 0.24 eV below the conduction-band bottom. The energy of so spread an electron depends on the cell. At its one k-point, the perfect crystal's lowest empty level lies 0.25 eV above the conduction-band bottom, and the electron gains up to 0.23 eV by exchange with itself."]}, "run_times": ["HSE06 single point, with a search for lower states, in our DFT code, 2 runs (54 to 55 atoms): 587 to 677 s each on 8 vCPUs (AMD EPYC, Intel Xeon).", "HSE06 relaxation, with a search for lower states, in our DFT code, 6 runs (54 to 55 atoms): 625 to 3,621 s each on 8 vCPUs (AMD EPYC, Intel Xeon).", "HSE06 band edges of the host in our DFT code, 2 runs (3 atoms): 14 to 30 s each on 16 vCPUs (Intel Xeon).", "HSE06 relaxation of the host's own cell in our DFT code (3 atoms): 13 s on 8 vCPUs (Intel Xeon).", "DD-RSH-CAM single point, with a search for lower states, in our DFT code (54 atoms): 1,338 s on 8 vCPUs (AMD EPYC).", "DD-RSH-CAM relaxation, with a search for lower states, in our DFT code, 7 runs (54 to 55 atoms): 702 to 13,505 s each on 8 vCPUs (AMD EPYC, Intel Xeon).", "DD-RSH-CAM band edges of the host in our DFT code, 2 runs (3 atoms): 13 to 16 s each on 16 vCPUs (AMD EPYC, Intel Xeon).", "DD-RSH-CAM relaxation of the host's own cell in our DFT code (3 atoms): 11 s on 8 vCPUs (AMD EPYC).", "HSE06 single point of a reference in our DFT code (1 atoms): 43 s on 8 vCPUs (AMD EPYC).", "r²SCAN+rVV10 single point, with a search for lower states, in our DFT code, 5 runs (54 to 55 atoms): 97 to 459 s each on 8 vCPUs (AMD EPYC, Intel Xeon).", "r²SCAN+rVV10 single point of a reference in our DFT code (1 atoms): 4 s on 8 vCPUs (AMD EPYC)."]}